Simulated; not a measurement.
{"formula": "Zr4CoGe", "space_group": "P4/mcc", "property": "electric field gradients and quadrupole couplings", "method": {"name": "r²SCAN", "program": "dft", "known_error": "In our tests on 74 crystals, none a known magnet or with a U, 83 quadrupole couplings lay typically 10% from the measured ones, but small ones can be far off, and in four salts with nearly degenerate d orbitals Fe's Mössbauer splittings were mostly 1.6 to 3 times too large."}, "notes": ["The gradients are for atoms at rest. Vzz is the tensor's principal value of largest size. A coupling is the size of eQVzz/h, for the isotope's tabulated quadrupole moment Q (Stone, IAEA, INDC(NDS)-0833, 2021).", "The gradients are those of the magnetic state, whose order, uneven filling of the orbitals or slight distortion can give a site a gradient or an asymmetry that the structure's symmetry forbids. Where it makes a site's atoms differ, the largest is given. An NQR line leaves out the hyperfine field of that order, which would split it.", "The remaining notes are on the crystal's structure and ground state.", "r²SCAN puts the magnetic metals Cr, Fe and Co too low in energy beside many of their compounds, so one that has been made can seem unstable, most of all where that element is among its competing phases."], "caution": "Some of these results are doubtful; see the notes after them.", "values": {"sites": {"Zr": {"Vzz_1e21_V_per_m2": 6.34, "asymmetry": 0.39, "isotope": "91Zr", "quadrupole_coupling_size_MHz": 27.0, "highest_NQR_line_MHz": 7.86}, "Co": {"Vzz_1e21_V_per_m2": -2.43, "asymmetry": 0.0, "Vzz_axis": "along c (towards a neighbouring Co)", "isotope": "59Co", "quadrupole_coupling_size_MHz": 24.7, "highest_NQR_line_MHz": 5.3}, "Ge": {"Vzz_1e21_V_per_m2": 13.5, "asymmetry": 0.0, "isotope": "73Ge", "quadrupole_coupling_size_MHz": 64.1, "highest_NQR_line_MHz": 10.7}}}, "structure": {"cell": {"a": 6.521, "c": 5.457}, "sites": [["Zr", "8m", 0.1523, 0.3265, 0], ["Co", "2a", 0, 0, 0.25], ["Ge", "2c", 0.5, 0.5, 0.25]], "relaxed_in": "r²SCAN", "starting_structure": "a calculated one, made by putting other elements into a structure from the Materials Project or the Crystallography Open Database and relaxing it with the learned potential PET-OMat"}, "ground_state": {"method": "r²SCAN", "program": "dft", "energy_above_hull_meV_per_atom": 73, "magnetic_order": "ferrimagnetic", "kind_of_order_is_decided_in_this_method": false}, "notes_on_the_results": {"notes": ["By Löwdin's projections, Co's d orbitals hold 7.89 electrons, and dxy + dx²−y² − (dxz + dyz)/2 − dz² is +0.05, with z along the axis of Vzz. These counts move charge from anions to cations, so they compare only between sites with like neighbours, and to about 0.03 electron. A positive imbalance makes Vzz more positive, but uneven p orbitals, which aren't counted, often outweigh it.", "At Zr and Ge, a coarser mesh of k-points may change the gradient by up to a quarter, or by 0.04 × 10²¹ V/m² where it is small.", "The remaining notes are on the crystal's structure and ground state.", "The magnetic order is undecided, since the lowest states are too close to rank with confidence. DFT often gives a metal weak moments that the real one lacks, so this one's may not be real."]}, "run_times": {"this_property": ["r²SCAN single point with electric field gradients, 2 runs (12 atoms, spin-polarised): 30 s (384 k-points) and 60 s (784 k-points) on 16 vCPUs (AMD EPYC).", "r²SCAN single point (12 atoms, 384 k-points, spin-polarised): 37 s on 16 vCPUs (AMD EPYC).", "Together these used 34 vCPU-minutes."]}}